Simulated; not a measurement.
{"formula": "CoPdRh2O6", "space_group": "Cmmm", "property": "relaxed structure and formation energy", "method": {"name": "r²SCAN+U (U = 2.3 eV on Co)", "program": "dft", "known_error": "On oxides and halides with a U in our tests, it missed measured formation enthalpies by 0.03 eV per atom and volumes by 1% on average. Its competing phases and elements may have used any of our builds. Put on one zero, their energies agreed within 0.13 meV per atom in nine of ten, but about one magnetic run in fifty ended in another state."}, "notes": ["A learned potential took the relaxation's first steps, and DFT finished it. No distortion of lower symmetry was looked for, except any that an order of spins or orbitals brings, so the crystal may be unstable against one.", "The hull is built from a list of measured and predicted phases of these elements, in the same method. Most of those were relaxed by a learned potential and then loosely by DFT, which in a few left the potential's cell as it was.", "The energies of the metals with a U, and of O₂, F₂ and Cl₂, each have a shift that is fitted to measured formation enthalpies.", "The states at the Fermi level are averaged over about 0.1 eV.", "A label such as O1 counts that element's sites, in the structure's order.", "Our list of phases has no other structure of this formula, so none was compared.", "The calculation leaves out spin–orbit coupling, which is strong on Rh, and can change or remove the moments, and with them the order and any gap.", "r²SCAN+U can choose the wrong magnetic order, or give one to a crystal that really has none."], "caution": "Some of these results are doubtful; see the notes after them.", "values": {"formation_energy_eV_per_atom": -0.972, "energy_above_hull_meV_per_atom": 60, "band_gap_eV": 0.0, "states_at_fermi_level_per_eV_per_atom": 0.5, "unenhanced_sommerfeld_coefficient_mJ_per_K2_per_mol_of_atoms": 1.19, "density_g_per_cm3": 7.12, "volume_Å3_per_atom": 10.89, "magnetic_order": "ferrimagnetic", "kind_of_order_is_decided_in_this_method": true, "net_moment_μB_per_formula_unit": 1.35, "dimensions_of_bonding": 3, "is_polar": false, "nearest_neighbours_Å": {"Pd–O": 1.94, "Rh–O": 1.97, "Co–O": 2.14}, "neighbours": {"Co": "8 O (4 at 2.14 and 4 at 2.48 Å) [distorted CoO₈ cube]", "Pd": "4 O at 1.94 Å [PdO₄ square, angles 85 to 95°]", "Rh": "6 O (4 at 1.97 and 2 at 2.03 Å) [RhO₆ octahedron, angles 76 to 104°]", "O1": "2 Rh at 2.03 Å and 2 Co at 2.14 Å", "O2": "1 Pd at 1.94 Å, 2 Rh at 1.97 Å and 1 Co at 2.48 Å"}, "shortest_distances_of_other_pairs_Å": {"Co–Co": 3.1, "Pd–Pd": 3.1, "Rh–Rh": 3.1, "Co–Rh": 3.42, "Pd–Rh": 3.42, "Co–Pd": 3.53}, "lowest_mixture_of_other_formulas": [{"formula": "RhO2", "space_group": "P4_2/mnm", "share_of_atoms": 0.6, "formation_energy_eV_per_atom": -1.055, "structure_is_from": "the Materials Project"}, {"formula": "CoPdO2", "space_group": "R-3m", "share_of_atoms": 0.4, "formation_energy_eV_per_atom": -1.0, "structure_is_from": "the Materials Project"}], "energy_above_that_mixture_meV_per_atom": 60}, "structure": {"cell": {"a": 7.07, "b": 9.93, "c": 3.104}, "sites": [["Co", "2a", 0, 0, 0], ["Pd", "2b", 0.5, 0, 0], ["Rh", "4f", 0.25, 0.25, 0.5], ["O", "4j", 0, 0.1484, 0.5], ["O", "8p", 0.2016, 0.368, 0]], "relaxed_in": "r²SCAN+U (U = 2.3 eV on Co)", "before_relaxation": {"source": "a calculated one from the Open Quantum Materials Database", "space_group": "Cmmm", "cell": {"a": 7.084, "b": 9.939, "c": 3.122}, "sites": [["Co", "2a", 0, 0, 0], ["Pd", "2b", 0.5, 0, 0], ["Rh", "4f", 0.25, 0.25, 0.5], ["O", "4j", 0, 0.1488, 0.5], ["O", "8p", 0.2088, 0.3711, 0]]}}, "notes_on_the_results": {"notes": ["Through its 8 O, Co shares edges with 2 Co, 2 Pd and 8 Rh. Through its 4 O, Pd shares edges with 2 Co, and corners with 8 Rh. Through its 6 O, Rh shares edges with 4 Co and 2 Rh, and corners with 4 Pd and 2 Rh (Rh–O–Rh 121°).", "The formation energy is relative to Co's fitted energy, fcc Pd (ferromagnetic in r²SCAN, unlike the real metal; the moments lower that metal by about 10 meV per Pd atom), fcc Rh and O₂'s fitted energy.", "Occupations of the d shells' natural orbitals, out of 1 for each spin, with U = 2.3 eV on Co: Co, majority 1.00 × 3, 0.99, 0.96 and minority 0.99 × 2, 0.15, 0.07, 0.05.", "The electrons with a U may settle in several states, and this is the lowest that a search found in this cell.", "The crystal comes out as a metal with its U, which suits insulators: a U favours moments, and an order of charges or orbitals that would open a gap can be missed."]}, "run_times": {"relaxation_and_ground_state": ["The learned potential PET-OMat, first guess at the structure, which DFT may not use (10 atoms): 7 s on 4 vCPUs (Intel Xeon).", "r²SCAN+U single point, 18 runs: from 5 s (10 atoms, 54 k-points, spin-polarised, light settings) to 42 s (20 atoms, 48 k-points, spin-polarised) on 4 vCPUs, summing to 4.9 min.", "r²SCAN+U single point, 7 runs (spin-polarised): from 10 s (20 atoms, 96 k-points, light settings) to 67 s (20 atoms, 384 k-points) on 16 vCPUs (AMD EPYC), summing to 3.0 min.", "r²SCAN+U search for the lowest filling of the orbitals, 3 runs (spin-polarised, light settings): from 9 s to 2.4 min (both of those: 10 atoms, 45 k-points) on 4 vCPUs, summing to 4.3 min.", "r²SCAN+U relaxation, 3 runs (spin-polarised): from 16 s (10 atoms, 360 k-points, 6 steps) to 1.9 min (20 atoms, 180 k-points, 5 steps) on 16 vCPUs, summing to 3.4 min.", "r²SCAN+U single point, 2 runs (spin-polarised, light settings): 2.6 min (20 atoms, 90 k-points) and 2.7 min (10 atoms, 168 k-points) on 4 vCPUs (Intel Xeon).", "r²SCAN+U single point with band energies, 3 runs (10 atoms, 832 k-points, spin-polarised): from 13 s (bands at 26 k-points) to 20 s (bands at 19 k-points) on 16 vCPUs, summing to 52 s.", "Together these used 2.9 vCPU-hours."]}}